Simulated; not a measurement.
{"formula": "NaNiPdO4", "space_group": "Imma", "property": "band gap", "method": {"name": "HSE06, without phonons or spin–orbit coupling", "program": "dft", "known_error": "In our tests on 44 magnetic insulators of 3d metals, HSE06 missed the measured gap, mostly an edge of absorption, by 0.7 eV on average, and was usually too wide."}, "notes": ["The least direct gap is taken within one spin.", "HSE06 can hold up moments and open a false gap in a compound that is really a metal, as many with one d electron or a mixed valence are.", "Coordinates of k are in the reciprocal axes of the conventional cell.", "The remaining notes are on the crystal's structure and ground state.", "r²SCAN+U can choose the wrong magnetic order, or give one to a crystal that really has none."], "caution": "The crystal's structure or ground state is in some doubt; see the notes after the results.", "structure": {"cell": {"a": 5.811, "b": 6.185, "c": 8.839}, "sites": [["Na", "4e", 0, 0.25, 0.6478], ["Ni", "4c", 0.25, 0.25, 0.25], ["Pd", "4a", 0, 0, 0], ["O", "8h", 0, 0.0494, 0.2248], ["O", "8i", 0.2202, 0.25, 0.0108]], "relaxed_in": "r²SCAN+U (U = 2.4 eV on Ni)", "starting_structure": "a calculated one from the Alexandria database"}, "values": {"band_gap_eV": 1.91, "gap_type": "indirect", "valence_top_at": "Γ", "conduction_bottom_at": "zone-boundary point k = (0.5, 0.5, 0)", "least_direct_gap_eV": 2.1, "least_direct_gap_at": "zone-boundary point k = (0.5, 0, 0.5)", "sizes_of_the_largest_moments_within_atomic_spheres_μB": {"Ni": 0.93}}, "ground_state": {"method": "r²SCAN+U", "program": "dft", "energy_above_hull_meV_per_atom": 42, "band_gap_eV": 0.35, "magnetic_order": "ferromagnetic", "kind_of_order_is_decided_in_this_method": false}, "notes_on_the_results": {"notes": ["Both edges belong to the majority spin.", "The remaining notes are on the crystal's structure and ground state.", "The magnetic order is undecided, since the lowest states are too close to rank with confidence.", "The gap depends on the order: in r²SCAN+U and on the same k-points, another state, with opposed spins and no net moment, has a gap that is 0.19 eV wider."]}, "run_times": {"this_property": ["HSE06 single point with band energies (14 atoms, 48 k-points, bands at 4 k-points, spin-polarised): 53 s on 16 vCPUs (Intel Xeon)."]}}